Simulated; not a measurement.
{"formula": "Ni3PtGe4", "space_group": "Pm", "property": "relaxed structure and formation energy", "method": {"name": "r²SCAN", "program": "dft", "known_error": "On alloys and other crystals with few anions or none in our tests, it missed measured formation enthalpies by 0.05 eV per atom and volumes by 1.5% on average. Its competing phases and elements may have used one too. Put on one zero, their energies agreed within 0.13 meV per atom in nine of ten, but about one magnetic run in fifty ended in another state."}, "notes": ["A learned potential took the relaxation's first steps, and DFT finished it. No distortion of lower symmetry was looked for, except any that an order of spins or orbitals brings, so the crystal may be unstable against one.", "The values with spin–orbit coupling rest on a further run, with no atom moved. All the others leave it out.", "The hull is built from a list of measured and predicted phases of these elements, in the same method. Most of those were relaxed by a learned potential and then loosely by DFT, which in a few left the potential's cell as it was.", "In our tests the cohesive energies of 22 transition metals missed by 0.4 eV per atom on average, and a compound carries its elements' errors in proportion.", "The states at the Fermi level are averaged over about 0.1 eV.", "A label such as Ni1 counts that element's sites, in the structure's order.", "The formation energy is relative to ferromagnetic fcc Ni, fcc Pt and diamond Ge.", "Our list of phases has no other structure of this formula, so none was compared."], "values": {"formation_energy_eV_per_atom": -0.313, "energy_above_hull_meV_per_atom": 7, "cohesive_energy_eV_per_atom": 4.71, "band_gap_eV": 0.0, "states_at_fermi_level_per_eV_per_atom": 0.32, "unenhanced_sommerfeld_coefficient_mJ_per_K2_per_mol_of_atoms": 0.75, "density_g_per_cm3": 9.73, "volume_Å3_per_atom": 14.12, "magnetic_order": "none", "formation_energy_with_spin_orbit_eV_per_atom": -0.307, "band_gap_with_spin_orbit_eV": 0.0, "states_at_fermi_level_with_spin_orbit_per_eV_per_atom": 0.32, "dimensions_of_bonding": 3, "is_polar": true, "nearest_neighbours_Å": {"Ni–Ge": 2.3, "Pt–Ge": 2.43}, "neighbours": {"Ni1 and Ni3": "6 Ge at 2.36 to 2.64 Å, 2 Ni at 2.74 to 2.88 Å and 2 Pt at 2.79 to 2.90 Å", "Ni2": "6 Ge at 2.30 to 2.45 Å and 4 Ni (1 at 2.74, 1 at 2.81 and 2 at 2.88 Å)", "Pt": "6 Ge at 2.43 to 2.61 Å and 4 Ni (1 at 2.79, 1 at 2.80 and 2 at 2.90 Å)", "Ge1": "4 Ni (1 at 2.40, 2 at 2.43 and 1 at 2.44 Å), 2 Pt at 2.57 Å and 2 Ge at 2.84 Å", "Ge2": "4 Ni (1 at 2.30, 1 at 2.47 and 2 at 2.48 Å) and 2 Pt at 2.50 Å", "Ge3": "5 Ni (1 at 2.36, 2 at 2.40 and 2 at 2.45 Å) and 1 Pt at 2.61 Å", "Ge4": "5 Ni (2 at 2.38, 2 at 2.51 and 1 at 2.64 Å), 1 Pt at 2.43 Å and 2 Ge at 2.84 Å"}, "shortest_distances_of_other_pairs_Å": {"Pt–Pt": 3.52}, "lowest_mixture_of_other_formulas": [{"formula": "NiGe", "space_group": "Pnma", "share_of_atoms": 0.5, "formation_energy_eV_per_atom": -0.263, "structure_is_from": "the Materials Project"}, {"formula": "NiPtGe2", "space_group": "P2_1/m", "share_of_atoms": 0.5, "formation_energy_eV_per_atom": -0.377, "structure_is_from": "OQMD"}], "energy_above_that_mixture_meV_per_atom": 7}, "structure": {"cell": {"a": 5.404, "b": 3.523, "c": 5.933, "beta": 90.13}, "sites": [["Ni", "1a", 0, 0, 0], ["Ni", "1a", 0.4924, 0, 0.8929], ["Ni", "1b", 0.5025, 0.5, 0.5085], ["Pt", "1b", 0.0031, 0.5, 0.3886], ["Ge", "1a", 0.3263, 0, 0.2755], ["Ge", "1a", 0.8002, 0, 0.6248], ["Ge", "1b", 0.1975, 0.5, 0.7922], ["Ge", "1b", 0.6874, 0.5, 0.0962]], "relaxed_in": "r²SCAN", "before_relaxation": {"source": "a calculated one from the Open Quantum Materials Database", "space_group": "Pm", "cell": {"a": 5.509, "b": 3.523, "c": 6.005, "beta": 90.16}, "sites": [["Ni", "1a", 0, 0, 0], ["Ni", "1a", 0.4916, 0, 0.8898], ["Ni", "1b", 0.5038, 0.5, 0.5086], ["Pt", "1b", 0.0042, 0.5, 0.3864], ["Ge", "1a", 0.3265, 0, 0.273], ["Ge", "1a", 0.8009, 0, 0.6255], ["Ge", "1b", 0.1976, 0.5, 0.7891], ["Ge", "1b", 0.6879, 0.5, 0.0971]]}}, "notes_on_the_results": {"notes": ["The relaxed crystal is itself among the listed phases, one from OQMD.", "No lower state came from starting with parallel spins."]}, "run_times": {"relaxation_and_ground_state": ["The learned potential PET-OMat, first guess at the structure, which DFT may not use (8 atoms): 9 s on 4 vCPUs (AMD EPYC).", "r²SCAN single point, 4 runs (8 atoms): from 15 s (280 k-points, light settings) to 32 s (280 k-points, spin-polarised, light settings) on 4 vCPUs (AMD EPYC), summing to 89 s.", "r²SCAN single point (8 atoms, 756 k-points): 15 s on 16 vCPUs (AMD EPYC).", "r²SCAN relaxation, 2 runs (8 atoms): 16 s (336 k-points, 8 steps) and 27 s (756 k-points, 5 steps) on 16 vCPUs (AMD EPYC).", "r²SCAN single point with band energies (8 atoms, 400 k-points, bands at 482 k-points): 19 s on 16 vCPUs (AMD EPYC).", "r²SCAN single point with density of states (8 atoms, 180 k-points, 1,440-point k-mesh for the density of states): 14 s on 16 vCPUs (AMD EPYC).", "r²SCAN+SOC single point with density of states (8 atoms, 180 k-points, 1,440-point k-mesh for the density of states): 82 s on 16 vCPUs (AMD EPYC).", "Together these used 53 vCPU-minutes."]}}